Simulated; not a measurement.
{"formula": "Ba2Zn2SbAsF2", "space_group": "P4mm", "property": "lattice thermal conductivity", "of": {"temperature_K": 300}, "method": {"name": "the phonons' Boltzmann equation with three-phonon, four-phonon and isotope scattering, and wave-like tunnelling between branches, on forces from r²SCAN", "program": "The DFT code, phono3py 4.13 and FourPhonon 1.3, with our own scripts for the force constants", "known_error": "In our test of r²SCAN near 300 K on 44 crystals that are bonded in three dimensions, it lay typically 13% above single crystals' measured values and 50% above polycrystals', and one in ten was off by a factor of 2."}, "notes": ["Sb and As are ordered here on sites with like surroundings, over which a real sample may mix them at random. The conductivity is the ordered model's. Scattering by disorder is left out, so the disordered alloy's may be several times lower, above all where it mixes unlike masses.", "The conductivity is a mean over directions, for the perfect lattice as it is at 0 K, whether or not that survives to this temperature.", "The force constants were fitted to the forces in 140 randomly displaced supercells, without the long-range forces of Born charges, for which the crystal's gap in r²SCAN is too narrow.", "The strongest bonds set the cubic forces' share, which says little of a loosely held atom.", "The carriers' medians are weighted by the heat that each mode carries, and that of the free path needn't be the product of the other two. These medians follow whichever modes still carry the heat, so more scattering can raise them.", "Branches are counted from the lowest at each wavevector.", "The phonons' mesh has 1,183 wavevectors, and a listed mode's share of the heat is that of all its equivalent wavevectors together. The modes nearest Γ also stand for the longer waves that the mesh misses, so their shares, and those of the lowest frequencies, depend on the mesh.", "Tunnelling between branches is in the conductivity, and is left out of the shares of the heat and of the medians.", "An element's sites are numbered in the order in which the structure lists them.", "Wavevectors q are in the reciprocal axes of the conventional cell.", "The values leave out spin–orbit coupling.", "The remaining notes are on the crystal's structure and ground state.", "With spin–orbit coupling a gap in r²SCAN is usually too narrow, so it needn't be nearer the real one than the gap without."], "caution": "Some of these results are doubtful; see the notes after them.", "structure": {"cell": {"a": 4.335, "c": 9.716}, "sites": [["Ba", "1a", 0, 0, 0], ["Ba", "1b", 0.5, 0.5, 0.3121], ["Zn", "2c", 0.5, 0, 0.6757], ["Sb", "1a", 0, 0, 0.507], ["As", "1b", 0.5, 0.5, 0.8268], ["F", "2c", 0.5, 0, 0.1579]], "relaxed_in": "r²SCAN", "starting_structure": "a calculated one from the Open Quantum Materials Database"}, "values": {"conductivity_W_per_m_K": 3.0, "conductivity_by_axis_W_per_m_K": {"a": 3.4, "b": 3.4, "c": 2.2}, "isotopically_pure_conductivity_W_per_m_K": 3.0, "conductivity_in_100_nm_grains_W_per_m_K": 2.2, "conductivity_by_axis_within_one_100_nm_grain_W_per_m_K": {"a": 2.6, "b": 2.6, "c": 1.4}, "frequency_below_which_heat_is_carried_in_100_nm_grains_cm-1": {"50%": 53, "90%": 117}, "percent_of_heat_by_the_lowest_three_branches_in_100_nm_grains": 60, "lattice_thermal_diffusivity_mm2_per_s": 1.7, "isochoric_heat_capacity_MJ_per_m3_K": 1.74, "heat_carriers": {"median_free_path_nm": 20, "median_speed_km_per_s": 1.9, "median_lifetime_ps": 9.4, "percent_of_heat_capacity_that_carries_half_the_heat": 1.8}, "frequency_below_which_heat_is_carried_cm-1": {"50%": 46, "90%": 91}, "percent_of_heat_by_frequency_cm-1": {"0 to 20": 15, "20 to 40": 28, "40 to 60": 27, "60 to 80": 16, "80 to 100": 5, "100 to 120": 1, "120 to 140": 1, "140 to 160": 0, "160 to 180": 0, "180 to 200": 1, "over 200": 5}, "percent_of_heat_by_branch": {"1": 24, "2": 19, "3": 26, "4": 6, "5": 5, "6": 3, "7 to 24": 16}, "modes_that_carry_the_most_heat": [{"branch": 3, "at": "q = (1/13, 0, 0)", "equivalent_wavevectors": 4, "frequency_cm-1": 24, "speed_km_per_s": 4.1, "lifetime_ps": 50, "percent_of_heat": 4.5}, {"branch": 3, "at": "q = (0, 0, 1/7)", "equivalent_wavevectors": 2, "frequency_cm-1": 16, "speed_km_per_s": 3.3, "lifetime_ps": 200, "percent_of_heat": 4.5}, {"branch": 1, "at": "q = (1/13, 0, 1/7)", "equivalent_wavevectors": 8, "frequency_cm-1": 14, "speed_km_per_s": 1.8, "lifetime_ps": 89, "percent_of_heat": 2.5}, {"branch": 3, "at": "q = (1/13, 0, 1/7)", "equivalent_wavevectors": 8, "frequency_cm-1": 31, "speed_km_per_s": 4.0, "lifetime_ps": 18, "percent_of_heat": 2.5}, {"branch": 3, "at": "q = (1/13, 1/13, 0)", "equivalent_wavevectors": 4, "frequency_cm-1": 31, "speed_km_per_s": 3.6, "lifetime_ps": 32, "percent_of_heat": 1.9}, {"branch": 1, "at": "q = (1/13, 0, 0)", "equivalent_wavevectors": 4, "frequency_cm-1": 11, "speed_km_per_s": 1.9, "lifetime_ps": 91, "percent_of_heat": 1.7}, {"branch": 2, "at": "q = (1/13, 0, 1/7)", "equivalent_wavevectors": 8, "frequency_cm-1": 16, "speed_km_per_s": 2.0, "lifetime_ps": 46, "percent_of_heat": 1.5}, {"branch": 3, "at": "q = (2/13, 1/13, 1/7)", "equivalent_wavevectors": 16, "frequency_cm-1": 54, "speed_km_per_s": 3.4, "lifetime_ps": 8.3, "percent_of_heat": 1.3}], "heat_capacity_weighted_anharmonic_linewidth_percent_of_frequency": 3.1, "cubic_forces_at_classical_thermal_displacements_percent_of_harmonic": 24, "four_phonon_percent_of_heat_carrying_phonons_scattering": 10, "tunnelling_percent_of_conductivity": 5}, "ground_state": {"method": "r²SCAN", "program": "dft", "energy_above_hull_meV_per_atom": 10, "magnetic_order": "none"}, "notes_on_the_results": {"notes": ["These force constants put the top of the spectrum at 286 cm⁻¹, where frozen waves give 309, so the fit is doubtful.", "The conductivity would be 12% higher without four-phonon scattering, and 1% lower in the relaxation-time approximation.", "Our own correction for the longest sound waves, which phono3py's mesh samples poorly, gives 10% of the conductivity.", "The grains' walls are taken to scatter every phonon. The conductivity in grains includes 0.14 W/(m K) of tunnelling, which was calculated again with the walls' scattering added to the modes' widths. The values by axis within one grain include tunnelling.", "Tunnelling isn't calculated again for the mean values without four-phonon scattering and with one isotope of each element, but is held at 0.14 W/(m K).", "By the fitted force constants, the lowest optical mode at Γ is 45 cm⁻¹, moving the atoms mostly perpendicular to c, with 33% of its kinetic energy on As, 30% on Sb and 28% on Zn; and the lowest mode of the waves that double the cell, at Z, is 31 cm⁻¹, moving the atoms mostly perpendicular to c, with 54% of its kinetic energy on Ba (31% on Ba2 and 23% on Ba1) and 22% on Sb. Under 40 cm⁻¹ the fit can be off by tens of cm⁻¹, and can hide a weak instability. A mode can be low because its atoms are heavy, so these shares needn't show which atom is held most loosely.", "A separate calculation of its harmonic spectrum, by frozen waves, found no imaginary mode at its own wavevectors.", "The remaining notes are on the crystal's structure and ground state.", "In r²SCAN, a gap as narrow as this crystal's is often half the real one, or less."]}, "run_times": {"this_property": ["Drawing of randomly displaced supercells: 1 s on 4 vCPUs (AMD EPYC).", "r²SCAN single point, 144 runs: from 8 s (24 atoms, 36 k-points) to 49 s (40 atoms, 4×4×4 k-mesh) on 16 vCPUs, summing to 49 min.", "phono3py and FourPhonon, phonon Boltzmann transport with three-phonon scattering and randomly sampled four-phonon processes, after a fit of force constants to given forces (8 atoms, 1,183 three-phonon q-points): 2.2 min on 16 vCPUs (Intel Xeon).", "Together these used 14 vCPU-hours."]}}